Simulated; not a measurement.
{"material": "monolayer h-BN on Zr(0001)", "family": "monolayer boron nitride on conductors", "design": {"channel": "h-BN", "contact": "Zr", "face": null}, "system": "monolayer h-BN on Zr(0001)", "channel": "h-BN", "contact": "Zr", "contact_structure": "hcp", "contact_face": "(0001)", "method": "One unstrained sheet on a slab of the contact, relaxed in r²SCAN+rVV10 by our DFT code, with 0.1 eV of Gaussian smearing, from a structure that the learned potential PET-MAD had chosen and relaxed. The free sheet's HSE06 band edges, with spin–orbit shifts from r²SCAN in VASP, are placed by the electrostatic potential at the sheet's innermost atoms. The values are the cells' weighted mean.", "check_against_measurements": {"summary": "Against published spectra on nine clean conductors (graphite, and faces of Cu, Ni, Pt, Ir, Rh and Ru, such as those of Fernandez et al.), the hole barriers were all too low, by 0.49 eV on average. The change from one contact to another was 0.40 eV off (root mean square), against 0.93 for predicting no change, or 0.39 against 0.52 without Ni. Rh counts at the upper of its two bands, and Ru at an upper band that was read by eye from a figure of Brugger et al. (2008). With the value that they state, the change is 1.14 eV off, against 1.44. A tenth measured contact gave no result. The other properties, the metallic compounds and the layered conductors but graphite weren't compared. These figures are from single relaxations, with no second start close to the contact.", "properties": {"hole barrier": {"bar": "missed, with an error in a change of 1.14 eV if Ru counts at its source's own value, against a bar of 0.40 and 1.44 for predicting no change, though the least resolved change rests on the 0.40 eV that its upper band gives", "least_change_taken_as_resolved": "0.4 eV"}}}, "known_limit": "A grown sheet's large moiré, with its tightly and loosely bound regions, isn't represented. Free h-BN's calculated conduction edge lies at Γ and near the vacuum level, so it is probably a diffuse state outside the sheet, which a contact would move. It was shifted rigidly all the same. The barrier to the sheet's own band at K is about 0.5 eV higher.", "limits": "This is an ideal, clean and static contact to an undoped sheet, unlike a metal that is evaporated straight onto one. The free sheet's edges are moved rigidly, which leaves out the contact's screening of the gap and the mixing of their states. Barriers read from transistors can be far lower. Only pure Fe, Co and Ni have spin, and no charge density wave is looked for, though a contact's free top layer can relax into one. The sheet can shift one thin slab's work function by up to about 0.3 eV.", "caution": "Some of these results are doubtful; see the notes after them.", "definitions": "The electron barrier is the sheet's conduction edge less the Fermi level, and the hole barrier the Fermi level less its valence edge. The spacing is between the two facing planes of atoms. The work of separation parts the two without letting either relax.", "free_sheet": {"structure": "honeycomb", "lattice_A": [2.499, 2.499], "ionisation_energy_eV": 6.576, "electron_affinity_eV": 0.955}, "values": {"electron_barrier_eV": 1.822, "hole_barrier_eV": 3.799, "work_function_of_slab_underside_eV": 4.318, "vacuum_level_change_on_adding_sheet_eV": -1.201, "rigid_work_of_separation_J_per_m2": 1.44, "spacing_between_outer_planes_A": 2.357}, "cells": [{"contact_thickness": "4 planes", "contact_strains": [0.0121, 0.0121], "area_A2": 64.92, "weight": 0.5, "values": {"electron_barrier_eV": 1.821, "hole_barrier_eV": 3.8, "work_function_of_slab_underside_eV": 4.326, "vacuum_level_change_on_adding_sheet_eV": -1.207, "rigid_work_of_separation_J_per_m2": 1.424, "spacing_between_outer_planes_A": 2.355}, "largest_force_eV_per_A": 0.029, "structure_from_learned_potential": {"cell_A": [[0.0, 8.658, 0.0], [-7.498, -4.329, 0.0], [0.0, 0.0, 25.992]], "symbols": ["B", "N", "B", "N", "B", "N", "B", "N", "B", "N", "B", "N", "B", "N", "B", "N", "B", "N", "B", "N", "B", "N", "B", "N", "Zr", "Zr", "Zr", "Zr", "Zr", "Zr", "Zr", "Zr", "Zr", "Zr", "Zr", "Zr", "Zr", "Zr", "Zr", "Zr", "Zr", "Zr", "Zr", "Zr", "Zr", "Zr", "Zr", "Zr", "Zr", "Zr", "Zr", "Zr"], "positions_A": [[-13.229, 0.606, 18.99], [-13.229, 2.048, 18.986], [-10.729, 0.607, 18.984], [-10.728, 2.05, 18.97], [-11.978, 2.769, 18.967], [-11.979, 4.212, 18.944], [-13.229, 4.932, 18.957], [-13.229, 6.376, 18.971], [-9.478, 2.771, 18.955], [-9.479, 4.214, 18.944], [-10.73, 4.935, 18.95], [-10.73, 6.378, 18.955], [-11.98, 7.098, 18.974], [-11.979, 8.543, 18.992], [-6.98, 2.77, 18.976], [-6.98, 4.214, 18.984], [-8.231, 4.936, 18.967], [-8.232, 6.379, 18.974], [-9.482, 7.101, 18.967], [-9.48, 8.544, 18.966], [-6.982, 7.099, 18.979], [-6.981, 8.542, 18.953], [-8.23, 9.264, 18.964], [-8.229, 10.707, 18.951], [-0.008, -0.006, 14.495], [-1.074, 3.083, 14.505], [-3.212, 0.608, 14.519], [-5.348, -1.859, 14.494], [-2.137, 6.178, 14.501], [-4.282, 3.692, 14.493], [-6.426, 1.221, 14.502], [-1.785, -0.618, 12.073], [-2.856, 2.474, 12.073], [-4.999, 0.0, 12.073], [-7.141, -2.474, 12.073], [-3.928, 5.566, 12.073], [-6.07, 3.092, 12.073], [-0.714, 4.948, 12.073], [0.0, 0.0, 9.415], [-1.071, 3.092, 9.415], [-3.214, 0.618, 9.415], [-5.356, -1.855, 9.415], [-2.142, 6.184, 9.415], [-4.285, 3.711, 9.415], [-6.427, 1.237, 9.415], [-1.785, -0.618, 7.0], [-2.856, 2.474, 7.0], [-4.999, 0.0, 7.0], [-7.141, -2.474, 7.0], [-3.928, 5.566, 7.0], [-6.07, 3.092, 7.0], [-0.714, 4.948, 7.0]]}, "structure_after_dft": {"cell_A": [[0.0, 8.658, 0.0], [-7.498, -4.329, 0.0], [0.0, 0.0, 25.992]], "symbols": ["B", "N", "B", "N", "B", "N", "B", "N", "B", "N", "B", "N", "B", "N", "B", "N", "B", "N", "B", "N", "B", "N", "B", "N", "Zr", "Zr", "Zr", "Zr", "Zr", "Zr", "Zr", "Zr", "Zr", "Zr", "Zr", "Zr", "Zr", "Zr", "Zr", "Zr", "Zr", "Zr", "Zr", "Zr", "Zr", "Zr", "Zr", "Zr", "Zr", "Zr", "Zr", "Zr"], "positions_A": [[-13.222, 0.613, 16.334], [-13.177, 2.075, 16.681], [-10.728, 0.593, 16.57], [-10.701, 2.037, 16.875], [-11.952, 2.778, 16.865], [-11.956, 4.223, 17.105], [-13.217, 4.948, 16.966], [-13.25, 6.374, 16.866], [-9.481, 2.78, 16.977], [-9.484, 4.234, 17.104], [-10.723, 4.942, 17.275], [-10.729, 6.368, 17.1], [-11.983, 7.086, 16.854], [-11.977, 8.501, 16.681], [-6.99, 2.791, 16.552], [-7.012, 4.25, 16.676], [-8.234, 4.96, 16.857], [-8.219, 6.414, 16.868], [-9.472, 7.098, 16.962], [-9.456, 8.519, 16.769], [-6.954, 7.112, 16.56], [-6.955, 8.58, 16.767], [-8.224, 9.272, 16.736], [-8.261, 10.715, 16.774], [0.097, -0.079, 14.332], [-1.012, 2.981, 14.492], [-3.219, 0.623, 14.797], [-5.473, -1.907, 14.338], [-2.266, 6.186, 14.503], [-4.274, 3.832, 14.335], [-6.36, 1.344, 14.488], [-1.785, -0.618, 11.91], [-2.856, 2.474, 11.91], [-4.999, 0.0, 11.91], [-7.141, -2.474, 11.91], [-3.928, 5.566, 11.91], [-6.07, 3.092, 11.91], [-0.714, 4.948, 11.91], [0.0, 0.0, 9.289], [-1.071, 3.092, 9.289], [-3.214, 0.618, 9.289], [-5.356, -1.855, 9.289], [-2.142, 6.184, 9.289], [-4.285, 3.711, 9.289], [-6.427, 1.237, 9.289], [-1.785, -0.618, 6.897], [-2.856, 2.474, 6.897], [-4.999, 0.0, 6.897], [-7.141, -2.474, 6.897], [-3.928, 5.566, 6.897], [-6.07, 3.092, 6.897], [-0.714, 4.948, 6.897]]}}, {"contact_thickness": "5 planes", "contact_strains": [0.0121, 0.0121], "area_A2": 64.92, "weight": 0.5, "values": {"electron_barrier_eV": 1.822, "hole_barrier_eV": 3.799, "work_function_of_slab_underside_eV": 4.31, "vacuum_level_change_on_adding_sheet_eV": -1.194, "rigid_work_of_separation_J_per_m2": 1.455, "spacing_between_outer_planes_A": 2.359}, "largest_force_eV_per_A": 0.018, "structure_from_learned_potential": {"cell_A": [[0.0, 8.658, 0.0], [-7.498, -4.329, 0.0], [0.0, 0.0, 28.551]], "symbols": ["B", "N", "B", "N", "B", "N", "B", "N", "B", "N", "B", "N", "B", "N", "B", "N", "B", "N", "B", "N", "B", "N", "B", "N", "Zr", "Zr", "Zr", "Zr", "Zr", "Zr", "Zr", "Zr", "Zr", "Zr", "Zr", "Zr", "Zr", "Zr", "Zr", "Zr", "Zr", "Zr", "Zr", "Zr", "Zr", "Zr", "Zr", "Zr", "Zr", "Zr", "Zr", "Zr", "Zr", "Zr", "Zr", "Zr", "Zr", "Zr", "Zr"], "positions_A": [[-7.158, -2.489, 21.524], [-7.157, -1.046, 21.517], [-4.659, -2.491, 21.518], [-4.658, -1.048, 21.536], [-5.908, -0.325, 21.543], [-5.908, 1.119, 21.551], [-7.159, 1.842, 21.53], [-7.16, 3.284, 21.531], [-3.41, -0.326, 21.533], [-3.409, 1.119, 21.549], [-4.659, 1.84, 21.551], [-4.659, 3.282, 21.543], [-5.91, 4.004, 21.536], [-5.909, 5.447, 21.513], [-0.911, -0.323, 21.523], [-0.91, 1.12, 21.521], [-2.159, 1.841, 21.541], [-2.158, 3.284, 21.53], [-3.408, 4.004, 21.525], [-3.409, 5.446, 21.501], [-0.908, 4.006, 21.519], [-0.908, 5.449, 21.505], [-2.159, 6.169, 21.508], [-2.16, 7.613, 21.512], [-0.004, -0.009, 17.063], [-1.065, 3.085, 17.059], [-3.213, 0.599, 17.052], [-5.357, -1.875, 17.06], [-2.141, 6.172, 17.078], [-4.277, 3.705, 17.052], [-6.436, 1.229, 17.053], [-1.785, -0.618, 14.63], [-2.856, 2.474, 14.63], [-4.999, 0.0, 14.63], [-7.141, -2.474, 14.63], [-3.928, 5.566, 14.63], [-6.07, 3.092, 14.63], [-0.714, 4.948, 14.63], [0.0, 0.0, 12.028], [-1.071, 3.092, 12.028], [-3.214, 0.618, 12.028], [-5.356, -1.855, 12.028], [-2.142, 6.184, 12.028], [-4.285, 3.711, 12.028], [-6.427, 1.237, 12.028], [-1.785, -0.618, 9.418], [-2.856, 2.474, 9.418], [-4.999, 0.0, 9.418], [-7.141, -2.474, 9.418], [-3.928, 5.566, 9.418], [-6.07, 3.092, 9.418], [-0.714, 4.948, 9.418], [0.0, 0.0, 7.0], [-1.071, 3.092, 7.0], [-3.214, 0.618, 7.0], [-5.356, -1.855, 7.0], [-2.142, 6.184, 7.0], [-4.285, 3.711, 7.0], [-6.427, 1.237, 7.0]]}, "structure_after_dft": {"cell_A": [[0.0, 8.658, 0.0], [-7.498, -4.329, 0.0], [0.0, 0.0, 28.551]], "symbols": ["B", "N", "B", "N", "B", "N", "B", "N", "B", "N", "B", "N", "B", "N", "B", "N", "B", "N", "B", "N", "B", "N", "B", "N", "Zr", "Zr", "Zr", "Zr", "Zr", "Zr", "Zr", "Zr", "Zr", "Zr", "Zr", "Zr", "Zr", "Zr", "Zr", "Zr", "Zr", "Zr", "Zr", "Zr", "Zr", "Zr", "Zr", "Zr", "Zr", "Zr", "Zr", "Zr", "Zr", "Zr", "Zr", "Zr", "Zr", "Zr", "Zr"], "positions_A": [[-7.152, -2.485, 19.318], [-7.191, -1.042, 19.347], [-4.648, -2.479, 19.539], [-4.678, -1.054, 19.431], [-5.919, -0.309, 19.109], [-5.942, 1.151, 19.251], [-7.16, 1.86, 19.442], [-7.15, 3.312, 19.432], [-3.414, -0.338, 19.43], [-3.408, 1.074, 19.248], [-4.652, 1.844, 18.906], [-4.608, 3.306, 19.253], [-5.884, 4.013, 19.113], [-5.885, 5.482, 19.34], [-0.902, -0.33, 19.534], [-0.886, 1.091, 19.339], [-2.158, 1.826, 19.121], [-2.133, 3.272, 19.441], [-3.385, 4.007, 19.444], [-3.388, 5.454, 19.672], [-0.912, 4.01, 19.553], [-0.914, 5.464, 19.676], [-2.154, 6.173, 19.831], [-2.16, 7.6, 19.665], [0.064, -0.1, 17.057], [-1.186, 3.085, 17.07], [-3.203, 0.744, 16.906], [-5.298, -1.752, 17.052], [-2.146, 6.184, 17.331], [-4.406, 3.653, 16.912], [-6.324, 1.153, 16.909], [-1.785, -0.618, 14.475], [-2.856, 2.474, 14.475], [-4.999, 0.0, 14.475], [-7.141, -2.474, 14.475], [-3.928, 5.566, 14.475], [-6.07, 3.092, 14.475], [-0.714, 4.948, 14.475], [0.0, 0.0, 11.941], [-1.071, 3.092, 11.941], [-3.214, 0.618, 11.941], [-5.356, -1.855, 11.941], [-2.142, 6.184, 11.941], [-4.285, 3.711, 11.941], [-6.427, 1.237, 11.941], [-1.785, -0.618, 9.324], [-2.856, 2.474, 9.324], [-4.999, 0.0, 9.324], [-7.141, -2.474, 9.324], [-3.928, 5.566, 9.324], [-6.07, 3.092, 9.324], [-0.714, 4.948, 9.324], [0.0, 0.0, 6.936], [-1.071, 3.092, 6.936], [-3.214, 0.618, 6.936], [-5.356, -1.855, 6.936], [-2.142, 6.184, 6.936], [-4.285, 3.711, 6.936], [-6.427, 1.237, 6.936]]}}], "notes_on_the_results": {"notes": ["in the first cell, the atoms of the sheet's lowest plane lie from 1.87 to 2.81 Å over the contact's top plane, and the barriers are means over places that differ by up to 0.52 eV", "in the first cell, a second start, pressed to 2.2 Å from the contact, found a lower, close minimum, which is the one given", "in the second cell, the atoms of the sheet's lowest plane lie from 1.87 to 2.80 Å over the contact's top plane, and the barriers are means over places that differ by up to 0.53 eV", "in the second cell, a second start, pressed to 2.2 Å from the contact, found a lower, close minimum, which is the one given", "the sheet is chemically bound, by over 1 J/m², so mixed states may lie in its gap, and the barriers only say where the free sheet's edges would lie"]}, "run_times": ["starting structure from the learned potential PET-MAD, 2 runs (52 to 59 atoms): 40 to 64 s each on 16 vCPUs (AMD EPYC, Intel Xeon).", "r²SCAN+rVV10 relaxation in our DFT code, 4 runs (52 to 59 atoms): 236 to 2,720 s each on 16 vCPUs (AMD EPYC, Intel Xeon).", "r²SCAN+rVV10 single point in our DFT code (52 atoms): 159 s on 16 vCPUs (AMD EPYC).", "r²SCAN+rVV10 single points on the whole and its two parts in our DFT code, 2 runs (52 to 59 atoms): 91 to 101 s each on 16 vCPUs (AMD EPYC).", "r²SCAN+rVV10 single point in our DFT code (59 atoms): 223 s on 16 vCPUs (Intel Xeon)."]}